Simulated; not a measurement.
{"formula": "La2Au3SnGe4", "space_group": "P-4m2", "property": "electric field gradients and quadrupole couplings", "method": {"name": "r²SCAN", "program": "dft", "known_error": "These runs use's own PAW data, which differ from the ground state's."}, "notes": ["The gradients are for atoms at rest. Vzz is the tensor's principal value of largest size. A coupling is the size of eQVzz/h, for the isotope's tabulated quadrupole moment Q (Stone, IAEA, INDC(NDS)-0833, 2021). A site's number counts its element's sites in the structure's order.", "Spin–orbit coupling is left out, which can move the gradients at and beside Au and Sn. In our tests it moved some heavy elements' by next to nothing, and Bi's in Bi₂Se₃ by over half."], "caution": "Some of these results are doubtful; see the notes after them.", "values": {"sites": {"La": {"Vzz_1e21_V_per_m2": -1.53, "asymmetry": 0.52, "isotope": "139La", "quadrupole_coupling_size_MHz": 7.62, "highest_NQR_line_MHz": 1.59}, "Au1": {"Vzz_1e21_V_per_m2": -10.1, "asymmetry": 0.0, "Vzz_axis": "along c", "isotope": "197Au", "quadrupole_coupling_size_MHz": 133, "highest_NQR_line_MHz": 66.5}, "Au2": {"Vzz_1e21_V_per_m2": 1.88, "asymmetry": 0.22, "Vzz_axis": "at right angles to c", "isotope": "197Au", "quadrupole_coupling_size_MHz": 24.9, "highest_NQR_line_MHz": 12.6}, "Sn": {"Vzz_1e21_V_per_m2": -18.6, "asymmetry": 0.0}, "Ge1": {"Vzz_1e21_V_per_m2": -8.4, "asymmetry": 0.0, "isotope": "73Ge", "quadrupole_coupling_size_MHz": 39.8, "highest_NQR_line_MHz": 6.64}, "Ge2": {"Vzz_1e21_V_per_m2": -8.82, "asymmetry": 0.0, "isotope": "73Ge", "quadrupole_coupling_size_MHz": 41.8, "highest_NQR_line_MHz": 6.97}, "Ge3": {"Vzz_1e21_V_per_m2": 5.25, "asymmetry": 0.32, "isotope": "73Ge", "quadrupole_coupling_size_MHz": 24.9, "highest_NQR_line_MHz": 4.11}}}, "structure": {"cell": {"a": 4.655, "c": 10.211}, "sites": [["La", "2g", 0, 0.5, 0.2629], ["Au", "1a", 0, 0, 0], ["Au", "2g", 0, 0.5, 0.6169], ["Sn", "1b", 0.5, 0.5, 0], ["Ge", "1c", 0.5, 0.5, 0.5], ["Ge", "1d", 0, 0, 0.5], ["Ge", "2g", 0, 0.5, 0.8608]], "relaxed_in": "r²SCAN", "starting_structure": "a calculated one from the Alexandria database"}, "ground_state": {"method": "r²SCAN", "program": "dft", "energy_above_hull_meV_per_atom": 100, "magnetic_order": "none"}, "notes_on_the_results": {"notes": ["By Löwdin's projections in the DFT code, Au1's d orbitals hold 9.62 electrons, and dxy + dx²−y² − (dxz + dyz)/2 − dz² is −0.01, with z along the axis of Vzz; Au2's d orbitals hold 9.51 electrons, and dxy + dx²−y² − (dxz + dyz)/2 − dz² is 0.00, with z along the axis of Vzz. These counts move charge from anions to cations, so they compare only between sites with like neighbours, and to about 0.03 electron. A positive imbalance makes Vzz more positive, but uneven p orbitals, which aren't counted, often outweigh it.", "The gradient at Au1 and Au2 is less sure than the known error says. Those of linear gold(I) were 11 to 38% too small, and those of square-planar gold(III) up to 1.9 mm/s off, most of all where the measured one is near zero.", "At La, Sn, Ge1, Ge2 and Ge3, a coarser mesh of k-points may change the gradient by up to a quarter, or by 0.04 × 10²¹ V/m² where it is small."]}, "run_times": {"this_property": ["r²SCAN single point with electric field gradients (10 atoms, 1,800 k-points): 62 s on 4 vCPUs (AMD EPYC).", "r²SCAN single point with electric field gradients on a coarser k-mesh as a check (10 atoms, 968 k-points): 2.5 min on 4 vCPUs (Intel Xeon).", "r²SCAN single point (10 atoms, 384 k-points): 46 s on 4 vCPUs (AMD EPYC).", "Together these used 17 vCPU-minutes."]}}